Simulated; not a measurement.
{"reaction": "Cu(tfac)2 → Cu(tfac) + tfac", "what": "Loss of tfac from bis(trifluoroacetylacetonato)copper as a radical, in the gas", "ligands": {"tfac": "trifluoroacetylacetonato"}, "about": "Each species is calculated as one uncharged molecule in vacuum, in its lowest form found, whatever its form in a real solid, liquid or vapour. Molecules are chosen to fill series, and some have never been made.", "series": ["Loss of tfac from M(tfac)2 as a radical, in the gas", "Loss of X from CuX2 as a radical, in the gas"], "method": {"program": "The DFT code, in Gaussian basis sets, with all electrons and scalar relativity (X2C).", "structures": "Shapes, conformers and spins were searched with the learned potential OrbMol-v2. The lowest few of each spin were then relaxed in PBE0-D3(BJ), which also gave the harmonic vibrations. That used x2c-TZVPPall on C and H, and the energies' basis on other atoms.", "energies": "Single points on those structures, each with a search for lower electronic states, in x2c-TZVPPall (quadruple zeta from K on) with added diffuse functions, and with no counterpoise correction. Open shells are unrestricted, and so is a singlet where that lowers it. Each species has the spin that is lowest in ωB97M-V, which is the main method. ωB97M(2) is a double hybrid. Its second-order term can fail badly for a partly filled d shell, above all in the first row.", "thermal_terms": "An ideal gas at 1 bar, of rigid rotors with PBE0-D3(BJ)'s unscaled harmonic vibrations. The entropy of modes under about 100 cm⁻¹ is damped by Grimme's formula. Only one conformer counts, so entropies and free energies of floppy molecules are rough. All the methods share these terms, and the spin–orbit shift.", "charges_and_bond_orders": "Intrinsic charges and spin populations come from the DFT code's own form of intrinsic atomic orbitals, and bond orders are Wiberg–Mayer indices in similar orbitals.", "spin_orbit_coupling": "Only degenerate radicals' first-order lowering is counted, from their PBE0 orbitals, or for a free atom from the DFT code's built-in PBE atom."}, "check_against_measurements": "This reaction counts as unchecked, as the check had too few cases like it. On 30 measured transition metals' bond enthalpies (nearly all to F, Cl or methyl, and none of them to Zr or Hf), ωB97M-V is off by a mean of 18 kJ/mol (4.8%), and passes the marks that were set beforehand.", "check_of_the_search": "Of 139 random reactions that were searched again, with 2.5 times the effort and other random starts, 0 of 263 species and 2 of 32 saddles came out over 4 kJ/mol lower. The largest fall in a barrier was 41 kJ/mol (13%). The reaction enthalpies moved by a mean of 0.1 kJ/mol (0.04%). That leaves out 1 whose repeat hadn't ended.", "products_less_reactants": {"enthalpy_at_298_K_kJ_per_mol": {"ωB97M-V": 297.9, "PBE0-D3(BJ)": 310.7, "r²SCAN-D4": 338.2, "ωB97M(2)": 279.9}, "agreement": "The 4 values agree on its sign. They span 58 kJ/mol, or 20% of ωB97M-V's.", "its_parts_kJ_per_mol": {"ωB97M-V electronic energy": 309.6, "spin–orbit shift": 0.0, "PBE0-D3(BJ) zero-point energy": -12.4, "heating to 298 K": 0.7}, "PBE0-D3(BJ)_entropy_at_298_K_J_per_mol_K": 213, "ωB97M-V_Gibbs_energy_at_1_bar_kJ_per_mol": {"298 K": 234, "500 K": 189, "700 K": 143}, "D3(BJ)_dispersion's_part_of_PBE0's_value_kJ_per_mol": 11.6}, "the_broken_bond_in_PBE0-D3(BJ)": {"ligand": "tfac", "binds": "by 2 of its 2 possible donor atoms", "distances_Å": {"Cu–O": [1.909, 1.912]}, "sum_of_those_bonds'_orders": 0.58, "ligand's_intrinsic_charge_e": -0.65, "ligand's_Bader_charge_e": -0.64, "electronic_energy_to_part_the_unrelaxed_fragments_kJ_per_mol": 398, "their_relaxation_afterwards_kJ_per_mol": {"the rest": -22, "the ligand": -53}}, "ceilings_on_the_rate": {"method": "A rough ceiling, as no path was searched: the equilibrium constant, times the rate at which the two products would rejoin if every collision of hard spheres 5 Å across did so, and at most kT/h. A barrier to rejoining, a change of spin or the need to line up makes the real rate lower, perhaps by powers of ten. It's the forward rate alone, in the high-pressure limit, so a small molecule at a reactor's pressure can be far slower, and a surface far faster. The rates aren't checked against measurements, and an error of 10 kJ/mol changes one 8-fold at 300 °C. The methods share their entropies, whose error can be tenfold too, and isn't in the spread.", "200 °C": {"log10_of_the_rate_per_s": {"ωB97M-V": -11.9, "PBE0-D3(BJ)": -13.3, "r²SCAN-D4": -16.3, "ωB97M(2)": -9.9}, "spread_across_methods_in_powers_of_ten": 6.4, "in_ωB97M-V": {"set_by": "the products' parting", "ΔH_kJ_per_mol": 296, "log10_of_the_prefactor_of_exp(−ΔH/RT)_per_s": 20.8}}, "300 °C": {"log10_of_the_rate_per_s": {"ωB97M-V": -6.1, "PBE0-D3(BJ)": -7.3, "r²SCAN-D4": -9.8, "ωB97M(2)": -4.5}, "spread_across_methods_in_powers_of_ten": 5.3, "in_ωB97M-V": {"set_by": "the products' parting", "ΔH_kJ_per_mol": 295, "log10_of_the_prefactor_of_exp(−ΔH/RT)_per_s": 20.8}}, "400 °C": {"log10_of_the_rate_per_s": {"ωB97M-V": -2.1, "PBE0-D3(BJ)": -3.0, "r²SCAN-D4": -5.2, "ωB97M(2)": -0.7}, "spread_across_methods_in_powers_of_ten": 4.5, "in_ωB97M-V": {"set_by": "the products' parting", "ΔH_kJ_per_mol": 294, "log10_of_the_prefactor_of_exp(−ΔH/RT)_per_s": 20.8}}}, "species": [{"species": "Cu(tfac)2", "name": "bis(trifluoroacetylacetonato)copper", "formula": "C10H8CuF6O4", "spin": "doublet", "⟨S²⟩_in_ωB97M-V": 0.752, "starts_relaxed": {"by the learned potential": 32, "by DFT, until clearly higher": 3}, "in_PBE0-D3(BJ)": {"bonds_to_the_centre": [{"ligand": "tfac", "count": 2, "binds": "by 2 of its 2 possible donor atoms", "distances_Å": {"Cu–O": [1.909, 1.912]}, "sum_of_those_bonds'_orders": 0.58, "ligand's_intrinsic_charge_e": -0.65}], "angles_degrees": {"O–Cu–O": [87, 93, 179]}, "centre's_charge_e": {"intrinsic": 1.29, "Bader": 1.27}, "centre's_intrinsic_spin_population": 0.69, "dipole_moment_D": 0.1, "highest_filled_level_eV": -7.28, "orbital_gap_eV": 4.81, "zero_point_energy_kJ_per_mol": 475.0, "entropy_at_298_K_J_per_mol_K": 644, "strongest_harmonic_infrared_bands_[cm⁻¹,km/mol]": [[1198, 502], [1221, 370], [1342, 645], [1588, 510], [1676, 1158]], "atoms_Å": "Cu 0.000 0.000 0.000; F 4.353 -2.865 -0.219; C 3.797 -1.752 0.265; F 4.517 -0.717 -0.172; F 3.897 -1.793 1.594; C 2.328 -1.593 -0.152; O 1.809 -0.539 0.302; C 1.748 -2.566 -0.940; C 0.406 -2.483 -1.354; C -0.171 -3.569 -2.206; O -0.378 -1.544 -1.057; H 2.339 -3.413 -1.247; H -1.011 -4.024 -1.676; H 0.560 -4.334 -2.456; H -0.573 -3.128 -3.120; F -4.376 2.825 0.287; C -3.823 1.707 -0.189; F -3.966 1.715 -1.514; F -4.515 0.675 0.294; C -2.340 1.573 0.186; O -1.820 0.519 -0.268; C -1.749 2.564 0.942; C -0.396 2.502 1.322; C 0.193 3.609 2.138; O 0.389 1.565 1.022; H -2.341 3.409 1.252; H 0.608 3.190 3.056; H -0.536 4.378 2.382; H 1.023 4.052 1.586"}}, {"species": "Cu(tfac)", "name": "(trifluoroacetylacetonato)copper", "formula": "C5H4CuF3O2", "spin": "singlet", "spins_tried": ["singlet", "triplet"], "starts_relaxed": {"by the learned potential": 30, "by DFT, until clearly higher": 4}, "in_PBE0-D3(BJ)": {"bonds_to_the_centre": [{"ligand": "tfac", "count": 1, "binds": "by 2 of its 2 possible donor atoms", "distances_Å": {"Cu–O": [1.885, 1.889]}, "sum_of_those_bonds'_orders": 0.57, "ligand's_intrinsic_charge_e": -0.73}], "angles_degrees": {"O–Cu–O": [113]}, "centre's_charge_e": {"intrinsic": 0.73, "Bader": 0.71}, "dipole_moment_D": 3.09, "highest_filled_level_eV": -6.44, "orbital_gap_eV": 4.51, "zero_point_energy_kJ_per_mol": 235.8, "entropy_at_298_K_J_per_mol_K": 440, "strongest_harmonic_infrared_bands_[cm⁻¹,km/mol]": [[1191, 258], [1320, 422], [1507, 310], [1565, 215], [1639, 395]], "atoms_Å": "Cu 0.000 0.000 0.000; F 3.649 2.163 1.508; C 3.133 1.185 2.256; F 4.152 0.462 2.729; F 2.521 1.748 3.300; C 2.125 0.363 1.431; O 1.179 1.085 1.000; C 2.377 -0.997 1.276; C 1.630 -1.977 0.575; C 2.147 -3.384 0.577; O 0.552 -1.801 -0.067; H 3.272 -1.358 1.759; H 3.081 -3.491 1.124; H 2.291 -3.709 -0.455; H 1.392 -4.039 1.016"}}, {"species": "tfac", "name": "the neutral radical of the trifluoroacetylacetonato ligand", "formula": "C5H4F3O2", "smiles": "CC(=O)C=C([O])C(F)(F)F", "spin": "doublet", "⟨S²⟩_in_ωB97M-V": 0.773}], "run_times": ["search over shapes, conformers and spins, with the learned potential OrbMol-v2, 3 runs (14 to 29 atoms): 53 to 231 s each on 4 vCPUs (AMD EPYC).", "PBE0-D3(BJ) relaxations and vibrations, in the DFT code (29 atoms): 2,066 s on 16 vCPUs (AMD EPYC).", "single points in four functionals, with PBE0's charges and bond orders, in the DFT code (29 atoms): 506 s on 16 vCPUs (AMD EPYC).", "PBE0-D3(BJ) relaxations and vibrations, in the DFT code, 2 runs (14 to 15 atoms): 89 to 687 s each on 8 vCPUs (AMD EPYC).", "single points in four functionals, with PBE0's charges and bond orders, in the DFT code, 2 runs (14 to 15 atoms): 87 to 425 s each on 8 vCPUs (AMD EPYC).", "PBE0-D3(BJ) single points of the two unrelaxed fragments, in the DFT code (15 atoms): 53 s on 8 vCPUs (AMD EPYC)."]}